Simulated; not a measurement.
{"formula": "Al(IO3)3", "space_group": "P6_3", "property": "band gap", "method": {"name": "HSE06, without phonons or spin–orbit coupling, but for the values that name the coupling", "program": "dft"}, "notes": ["HSE06's band edges were sought on its k-mesh, at points where the ground state's bands lie at or near their edges, and where its own levels pointed to a narrower gap. So a place that symmetry doesn't fix is usually taken from those bands, and is only rough.", "The change that spin–orbit coupling makes to the gap is from HSE06 made self-consistent with it.", "Coordinates of k are in the reciprocal axes of the conventional cell."], "structure": {"cell": {"a": 9.018, "c": 5.25}, "sites": [["Al", "2b", "1/3", "2/3", 0], ["I", "6c", 0.0226, 0.3355, 0.6416], ["O", "6c", 0.0423, 0.2161, 0.8982], ["O", "6c", 0.132, 0.5498, 0.7941], ["O", "6c", 0.1935, 0.7103, 0.2218]], "relaxed_in": "r²SCAN", "starting_structure": "a calculated one from the Materials Project"}, "values": {"band_gap_eV": 4.94, "gap_type": "indirect", "valence_top_at": "near k = (0.07, 0.28, 0.2)", "conduction_bottom_at": "Γ", "least_direct_gap_eV": 5.04, "least_direct_gap_at": "near k = (0, 0, 0.02)", "band_gap_with_spin_orbit_eV": 4.85, "least_direct_gap_with_spin_orbit_eV": 4.95}, "ground_state": {"method": "r²SCAN", "program": "dft", "energy_above_hull_meV_per_atom": 0, "band_gap_eV": 4.0, "band_gap_with_spin_orbit_eV": 3.91, "magnetic_order": "none"}, "notes_on_the_results": {"notes": ["The remaining notes are on the crystal's structure and ground state.", "An estimate puts this formula's other structure higher. It rests on a stored DFT result in the DFT code's r²SCAN+rVV10, shifted by a fit to the scale of the DFT code's r²SCAN. Only the shift depends on a structure that a learned potential relaxed."], "on_the_method": {"known_error": "In our tests on crystals other than halides to which it gave 4 to 6 eV, HSE06 missed 14 measured band gaps by 0.4 eV on average, nearly always too narrow, and 28 edges of absorption by as much, either way."}}, "run_times": {"this_property": ["HSE06 single point with band energies, 2 runs (26 atoms, 16 k-points): 33 s (bands at 2 k-points) and 43 s (bands at 4 k-points) on 16 vCPUs (AMD EPYC).", "HSE06+SOC single point with band energies (26 atoms, 16 k-points, bands at 2 k-points): 3.5 min on 32 vCPUs (AMD EPYC).", "Together these used 2.2 vCPU-hours."]}}